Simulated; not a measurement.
{"formula": "LaRhPdSn", "space_group": "P-3m1", "property": "relaxed structure and formation energy", "method": {"name": "r²SCAN", "program": "dft", "known_error": "On alloys and other crystals with few anions or none in our tests, it missed measured formation enthalpies by 0.05 eV per atom and volumes by 1.5% on average. Its competing phases and elements may have used any of our builds. Put on one zero, their energies agreed within 0.13 meV per atom in nine of ten, but about one magnetic run in fifty ended in another state."}, "notes": ["A learned potential took the relaxation's first steps, and DFT finished it. No distortion of lower symmetry was looked for, except any that an order of spins or orbitals brings, so the crystal may be unstable against one.", "The values with spin–orbit coupling rest on a further run, with no atom moved. All the others leave it out.", "The hull is built from a list of measured and predicted phases of these elements, in the same method. Most of those were relaxed by a learned potential and then loosely by DFT, which in a few left the potential's cell as it was.", "In our tests the cohesive energies of 22 transition metals missed by 0.4 eV per atom on average, and a compound carries its elements' errors in proportion.", "The states at the Fermi level are averaged over about 0.1 eV.", "A label such as Sn1 counts that element's sites, in the structure's order.", "The formation energy is relative to double hcp La, fcc Rh, fcc Pd (ferromagnetic in r²SCAN, unlike the real metal; the moments lower that metal by about 10 meV per Pd atom) and grey Sn.", "Our list of phases has no other structure of this formula, so none was compared.", "r²SCAN puts grey tin, the reference for Sn, about 0.1 eV per atom too far below white tin, the metal (against the real difference in Mehl et al., arXiv:2010.07168). So a metal's formation energy can be about 0.1 eV too high for each Sn atom, as our fit to measured intermetallics also finds, with a wide scatter. That changes its energy above the hull only where elemental Sn is a competing phase."], "values": {"formation_energy_eV_per_atom": -0.821, "energy_above_hull_meV_per_atom": 43, "cohesive_energy_eV_per_atom": 5.0, "band_gap_eV": 0.0, "states_at_fermi_level_per_eV_per_atom": 0.63, "unenhanced_sommerfeld_coefficient_mJ_per_K2_per_mol_of_atoms": 1.49, "density_g_per_cm3": 8.92, "volume_Å3_per_atom": 21.74, "magnetic_order": "none", "formation_energy_with_spin_orbit_eV_per_atom": -0.819, "band_gap_with_spin_orbit_eV": 0.0, "states_at_fermi_level_with_spin_orbit_per_eV_per_atom": 0.64, "dimensions_of_bonding": 3, "is_polar": false, "nearest_neighbours_Å": {"Pd–Sn": 2.73, "Rh–Sn": 2.73, "La–Rh": 2.95}, "neighbours": {"La": "4 Rh (1 at 2.95 and 3 at 3.12 Å), 4 Pd (1 at 3.15 and 3 at 3.20 Å) and 6 Sn (3 at 3.51 and 3 at 3.63 Å)", "Rh": "3 Sn at 2.73 Å, 4 La (1 at 2.95 and 3 at 3.12 Å), 3 Rh at 2.95 Å and 1 Pd at 3.45 Å", "Pd": "3 Sn at 2.73 Å, 3 Pd at 2.97 Å, 4 La (1 at 3.15 and 3 at 3.20 Å) and 1 Rh at 3.45 Å", "Sn1": "6 Rh at 2.73 Å and 6 La at 3.51 Å [distorted icosahedron]", "Sn2": "6 Pd at 2.73 Å and 6 La at 3.63 Å [distorted icosahedron]"}, "lowest_mixture_of_other_formulas": [{"formula": "LaRh3Sn2", "space_group": "P6mm", "share_of_atoms": 0.321, "formation_energy_eV_per_atom": -0.762, "structure_is_by_analogy": true}, {"formula": "La4Pd12Sn", "space_group": "Im-3m", "share_of_atoms": 0.304, "formation_energy_eV_per_atom": -0.85, "structure_is_from": "Alexandria"}, {"formula": "LaRhSn", "space_group": "P-62m", "share_of_atoms": 0.214, "formation_energy_eV_per_atom": -0.937, "structure_is_from": "the Materials Project"}, {"formula": "La3RhPd2Sn3", "space_group": "P-62m", "share_of_atoms": 0.161, "formation_energy_eV_per_atom": -0.993, "structure_is_from": "OQMD"}], "energy_above_that_mixture_meV_per_atom": 43}, "structure": {"cell": {"a": 4.586, "c": 9.549}, "sites": [["La", "2d", "1/3", "2/3", 0.2406], ["Rh", "2d", "1/3", "2/3", 0.9318], ["Pd", "2d", "1/3", "2/3", 0.5703], ["Sn", "1a", 0, 0, 0], ["Sn", "1b", 0, 0, 0.5]], "relaxed_in": "r²SCAN", "before_relaxation": {"source": "a calculated one from the Open Quantum Materials Database", "space_group": "P-3m1", "cell": {"a": 4.614, "c": 9.412}, "sites": [["La", "2d", "1/3", "2/3", 0.2411], ["Rh", "2d", "1/3", "2/3", 0.9239], ["Pd", "2d", "1/3", "2/3", 0.5785], ["Sn", "1a", 0, 0, 0], ["Sn", "1b", 0, 0, 0.5]]}}, "notes_on_the_results": {"notes": ["No lower state came from starting with parallel or opposed spins."]}, "run_times": {"relaxation_and_ground_state": ["The learned potential PET-MAD, first guess at the structure, which DFT may not use (8 atoms): 15 s on 4 vCPUs (AMD EPYC).", "r²SCAN single point, 8 runs (8 atoms): from 10 s (243 k-points, light settings) to 25 s (243 k-points, spin-polarised, light settings) on 4 vCPUs (AMD EPYC), summing to 2.2 min.", "r²SCAN single point, 4 runs (16 atoms, 128 k-points, spin-polarised, light settings): 13 to 25 s each on 16 vCPUs (AMD EPYC), summing to 73 s.", "r²SCAN relaxation (8 atoms, 243 k-points, 7 steps): 28 s on 4 vCPUs (AMD EPYC).", "r²SCAN single point with band energies (8 atoms, 300 k-points, bands at 167 k-points): 12 s on 16 vCPUs (AMD EPYC).", "r²SCAN single point with density of states (8 atoms, 144 k-points, 1,152-point k-mesh for the density of states): 16 s on 4 vCPUs (AMD EPYC).", "r²SCAN+SOC single point with density of states (8 atoms, 144 k-points, 1,152-point k-mesh for the density of states): 18 s on 16 vCPUs (AMD EPYC).", "Together these used 40 vCPU-minutes."]}}